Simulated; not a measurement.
{"formula": "Na5InBr6", "space_group": "C2/m", "property": "spin–orbit splittings at the band edges", "method": {"name": "r²SCAN with spin–orbit coupling", "program": "dft", "known_error": "In our tests on 11 semiconductors with no atom heavier than tellurium, r²SCAN's split-off energies were typically 5% under the measured ones (in Carrier and Wei, arXiv:cond-mat/0403409), while its gaps are usually too narrow, and its spin splittings have had only one test against measurement (Sakano et al., arXiv:1205.3005)."}, "notes": ["The bands, and so the gap, were made self-consistent with spin–orbit coupling, with no atom moved.", "The crystal has an inversion, which with time reversal keeps every level twofold, so no band's spins are split.", "Coordinates of k are in the reciprocal axes of the conventional cell.", "The remaining notes are on the crystal's structure and ground state.", "The gap of a halide in r²SCAN+rVV10 is typically 25 to 35% too narrow, by our tests."], "structure": {"cell": {"a": 7.413, "b": 12.821, "c": 7.378, "beta": 109.71}, "sites": [["Na", "2a", 0, 0, 0], ["Na", "4g", 0, 0.3385, 0], ["Na", "4h", 0, 0.1681, 0.5], ["In", "2d", 0, 0.5, 0.5], ["Br", "4i", 0.2348, 0, 0.763], ["Br", "8j", 0.2357, 0.1769, 0.241]], "relaxed_in": "r²SCAN+rVV10", "starting_structure": "a calculated one from the Alexandria database"}, "values": {"r²SCAN_gap_without_the_coupling_eV": 3.5, "r²SCAN_gap_with_the_coupling_eV": 3.48, "valence_top_at": "near k = (0.23, 0.02, 0.31)", "conduction_bottom_at": "zone-boundary point k = (0, 0, 0.5)", "valence_spin_splitting_meV": 0, "valence_spin_splitting_coefficient_α_eV_Å": 0, "conduction_spin_splitting_meV": 0, "conduction_spin_splitting_coefficient_α_eV_Å": 0}, "ground_state": {"method": "r²SCAN+rVV10", "program": "dft", "energy_above_hull_meV_per_atom": 31, "magnetic_order": "none"}, "notes_on_the_results": {"notes": ["Without the coupling, neither edge is a threefold level that lies clear of the other bands, so no split-off energy is given."]}, "run_times": {"this_property": ["r²SCAN single point, 2 runs (12 atoms): 8 s (3×3×3 k-mesh) and 23 s (5×5×5 k-mesh) on 4 vCPUs (Intel Xeon).", "r²SCAN single point with band energies (12 atoms, 3×3×3 k-mesh, bands at 77 k-points): 9 s on 16 vCPUs (Intel Xeon).", "r²SCAN single point with band energies, 2 runs (12 atoms, 3×3×3 k-mesh): 18 s (bands at 42 k-points) and 18 s (bands at 27 k-points) on 4 vCPUs (Intel Xeon).", "r²SCAN+SOC single point with band energies (12 atoms, 3×3×3 k-mesh, with a search for the band edges over many further k-points): 12 s on 16 vCPUs (Intel Xeon).", "Together these used 10 vCPU-minutes."]}}